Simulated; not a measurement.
{"formula": "Tl2MnPa2S6", "space_group": "C2/m", "property": "relaxed structure and formation energy", "method": {"name": "r²SCAN+rVV10", "program": "dft", "known_error": "On compounds of Pa to Cm in our tests, with or without rVV10, it missed over 50 measured formation enthalpies by 0.07 to 0.08 eV per atom and 147 volumes by 2.2% on average. Its competing phases and elements may have used any of our builds. Put on one zero, their energies agreed within 0.13 meV per atom in nine of ten, but about one magnetic run in fifty ended in another state."}, "notes": ["A learned potential took the relaxation's first steps, and DFT finished it. No distortion of lower symmetry was looked for, except any that an order of spins or orbitals brings, so the crystal may be unstable against one.", "The values with spin–orbit coupling rest on a further run, with no atom moved and the spins started along c. All the others leave it out. With Pa to Cm we haven't tested the coupling's effect on the formation energy against measurement, and it can differ much between functionals and between programs.", "The hull is built from a list of measured and predicted phases of these elements, in the same method. Most of those were relaxed by a learned potential and then loosely by DFT, which in a few left the potential's cell as it was.", "In our tests the cohesive energies of 22 transition metals missed by 0.4 eV per atom on average, and a compound carries its elements' errors in proportion.", "In our tests the cohesive energies of Th to Cm missed by up to 1 eV per atom.", "Without spin–orbit coupling, which lowers free atoms of Tl, Pb, Bi and Po, the cohesive energy is too high.", "A label such as S1 counts that element's sites, in the structure's order.", "Our list of phases has no other structure of this formula, so none was compared.", "Few compounds of Pa have been made, so a missing competing phase is likelier than usual.", "A partly filled 5f shell has several states in r²SCAN, and a calculation can end in one that is up to 0.1 eV per atom above the lowest, with another gap and another ranking of the magnetic orders.", "The moments on protactinium are the spins alone, without the orbital moment, which opposes the spin and is usually as large or larger. The real moments on protactinium, and their order, may be quite different, or they may vanish.", "Protactinium has no stable isotope, so this crystal is radioactive.", "With spin–orbit coupling a gap in r²SCAN+rVV10 is usually too narrow, so it needn't be nearer the real one than the gap without.", "r²SCAN+rVV10 can choose the wrong magnetic order, or give one to a crystal that really has none."], "caution": "Some of these results are doubtful; see the notes after them.", "values": {"formation_energy_eV_per_atom": -1.31, "energy_above_hull_meV_per_atom": 79, "cohesive_energy_eV_per_atom": 4.98, "band_gap_eV": 0.21, "gap_is_direct": false, "least_direct_gap_eV": 0.28, "density_g_per_cm3": 6.11, "volume_Å3_per_atom": 27.62, "magnetic_order": "ferrimagnetic", "kind_of_order_is_decided_in_this_method": false, "net_moment_μB_per_formula_unit": 3.0, "formation_energy_with_spin_orbit_eV_per_atom": -1.281, "band_gap_with_spin_orbit_eV": 0.0, "dimensions_of_bonding": 3, "is_polar": false, "nearest_neighbours_Å": {"Mn–S": 2.61, "Pa–S": 2.73, "Tl–S": 3.2}, "neighbours": {"Tl": "6 S (2 at 3.20, 2 at 3.21 and 2 at 3.24 Å)", "Mn": "6 S (2 at 2.61 and 4 at 2.70 Å) [MnS₆ octahedron]", "Pa": "6 S (4 at 2.73 and 2 at 2.74 Å) [PaS₆ octahedron, angles 84 to 95°]", "S1": "1 Mn at 2.61 Å, 2 Pa at 2.74 Å and 2 Tl at 3.21 Å", "S2": "1 Mn at 2.70 Å, 2 Pa at 2.73 Å and 2 Tl at 3.20 and 3.24 Å"}, "shortest_distances_of_other_pairs_Å": {"Pa–Pa": 3.94, "Mn–Pa": 3.94, "Tl–Tl": 3.94}, "lowest_mixture_of_other_formulas": [{"formula": "Tl4PaS4", "space_group": "C2/m", "share_of_atoms": 0.409, "formation_energy_eV_per_atom": -0.97, "structure_is_by_analogy": true}, {"formula": "PaS2", "space_group": "P-62m", "share_of_atoms": 0.409, "formation_energy_eV_per_atom": -1.935, "structure_is_by_analogy": true}, {"formula": "MnS", "space_group": "F-43m", "share_of_atoms": 0.182, "formation_energy_eV_per_atom": -1.103, "structure_is_from": "the Materials Project"}], "energy_above_that_mixture_meV_per_atom": 79}, "structure": {"cell": {"a": 6.832, "b": 11.84, "c": 7.846, "beta": 106.81}, "sites": [["Tl", "4g", 0, 0.1666, 0], ["Mn", "2c", 0, 0, 0.5], ["Pa", "4h", 0, 0.3338, 0.5], ["S", "4i", 0.2549, 0, 0.3079], ["S", "8j", 0.2299, 0.165, 0.6973]], "relaxed_in": "r²SCAN+rVV10", "before_relaxation": {"source": "a calculated one from the Alexandria database", "space_group": "C2/m", "cell": {"a": 6.756, "b": 11.732, "c": 7.982, "beta": 105.9}, "sites": [["Tl", "4g", 0, 0.1643, 0], ["Mn", "2c", 0, 0, 0.5], ["Pa", "4h", 0, 0.3357, 0.5], ["S", "4i", 0.2567, 0, 0.3104], ["S", "8j", 0.227, 0.1669, 0.6921]]}}, "notes_on_the_results": {"notes": ["Through its 6 S, Tl shares edges with 3 Tl, 2 Mn and 4 Pa, and corners with 2 Mn and 4 Pa. Through its 6 S, Mn shares edges with 4 Tl and 6 Pa, and corners with 4 Tl. Through its 6 S, Pa shares edges with 4 Tl, 3 Mn and 3 Pa, and corners with 4 Tl.", "The formation energy is relative to hcp Tl, antiferromagnetic δ-Mn (lower in r²SCAN+rVV10 than its usual form), tetragonal Pa and orthorhombic S₈.", "The MnS in the mixture lies 13 meV per atom below its usual form, which is in space group Fm-3m (COD 9008675).", "The magnetic order is undecided, since the lowest states are too close to rank with confidence.", "The gap depends on the order: in r²SCAN+rVV10 and on the same k-points, another state, with opposed spins and no net moment, has a gap that is 0.19 eV wider.", "Against the structure on which the magnetic orders were first compared, the lowest one's relaxation strains the crystal by up to 2.0%.", "The band gap is indirect, from the zone-boundary point k = (0, 0, 0.5) to a point near k = (0.57, 0, −0.37). Both edges of the gap belong to the minority spin. The least direct gap within one spin lies at Γ. r²SCAN puts the filled 5f levels of protactinium too high and the empty ones too low, so the real gap may be much wider than r²SCAN's. Here k is in the reciprocal axes of the conventional cell.", "With spin–orbit coupling any gap is at most 0.04 eV."]}, "run_times": {"relaxation_and_ground_state": ["The learned potential PET-OMat, first guess at the structure, which DFT may not use (11 atoms): 11 s on 4 vCPUs (AMD EPYC).", "r²SCAN+rVV10 single point (11 atoms, 32 k-points, spin-polarised): 21 s on 4 vCPUs (Intel Xeon).", "r²SCAN+rVV10 single point, 12 runs (spin-polarised): from 8 s (11 atoms, 180 k-points, light settings) to 58 s (22 atoms, 90 k-points, light settings) on 16 vCPUs, summing to 5.1 min.", "r²SCAN+rVV10 relaxation, 2 runs (11 atoms, spin-polarised): 68 s (360 k-points, 2 steps) and 4.8 min (180 k-points, 8 steps) on 16 vCPUs.", "r²SCAN+rVV10 single point, 7 runs (spin-polarised, light settings): from 18 s (11 atoms, 180 k-points) to 67 s (22 atoms, 80 k-points) on 16 vCPUs, summing to 4.1 min.", "r²SCAN+rVV10 relaxation, 7 runs (22 atoms, spin-polarised): from 26 s (96 k-points, 2 steps) to 88 s (45 k-points, 7 steps) on 16 vCPUs, summing to 6.6 min.", "r²SCAN+rVV10 single point with band energies, 4 runs (11 atoms, spin-polarised): from 13 s (144 k-points, bands at 17 k-points) to 43 s (144 k-points, bands at 198 k-points) on 16 vCPUs, summing to 91 s.", "r²SCAN+rVV10+SOC single point with band energies (11 atoms, 48 k-points, bands at 21 k-points): 24 s on 16 vCPUs (AMD EPYC).", "Together these used 6.3 vCPU-hours."]}}